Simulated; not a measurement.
{"formula": "SrNi2TeO6", "space_group": "R3", "property": "effective masses", "method": {"name": "r²SCAN+U without spin–orbit coupling or phonons, as the bare bands' conductivity masses, averaged over each edge's carriers at 300 K", "program": "The DFT code and BoltzTraP2 26.3.1"}, "notes": ["A carrier's mass is the harmonic mean over directions.", "The distance to the next band is the least at one k-point, among the states within 0.1 eV of the edge.", "The masses are averaged over magnetic domains.", "The moments are held in their order, which a real crystal may have lost at 300 K. Another order, even of nearly the same energy, can halve or double a heavy mass.", "These masses can depend strongly on the U, and with the same U two codes differed by a quarter in one of our tests. Real carriers in such a crystal may hop as small polarons, which are left out.", "The remaining notes are on the crystal's structure and ground state.", "In our tests on oxides of divalent Mn or Ni, the gap in r²SCAN with a U was mostly too narrow, by up to 1.8 eV.", "r²SCAN+U can choose the wrong magnetic order, or give one to a crystal that really has none."], "caution": "Some of these results are doubtful; see the notes after them.", "structure": {"cell": {"a": 5.451, "c": 13.595}, "sites": [["Sr", "3a", 0, 0, 0], ["Ni", "3a", 0, 0, 0.2462], ["Ni", "3a", 0, 0, 0.5446], ["Te", "3a", 0, 0, 0.749], ["O", "9b", 0.0182, 0.6286, 0.4918], ["O", "9b", 0.1165, 0.3644, 0.3212]], "relaxed_in": "r²SCAN+U (U = 2.4 eV on Ni)", "starting_structure": "a calculated one from the Open Quantum Materials Database"}, "values": {"electron_mass_mₑ": 0.39, "electron_masses_by_direction_mₑ": {"in the ab plane": 0.42, "along c": 0.34}, "electron_density_of_states_mass_mₑ": 0.38, "effective_density_of_conduction_states_at_300_K_per_cm3": 5.8e+18, "distance_to_the_next_conduction_band_of_its_spin_eV": 0.98, "hole_mass_mₑ": 5.4, "hole_masses_by_direction_mₑ": {"in the ab plane": 5.7, "along c": 4.9}, "hole_density_of_states_mass_mₑ": 4.7, "effective_density_of_valence_states_at_300_K_per_cm3": 2.5e+20, "distance_to_the_next_valence_band_of_its_spin_eV": 0.06}, "ground_state": {"method": "r²SCAN+U", "program": "dft", "energy_above_hull_meV_per_atom": 107, "magnetic_order": "antiferromagnetic"}, "notes_on_the_results": {"notes": ["The magnetic cell is twice as large as the crystal's primitive cell. That folds the bands, so the next band can be the same one, brought from another wavevector.", "The remaining notes are on the crystal's structure and ground state.", "The crystal lies 107 meV per atom above another structure of this formula, one from our own calculations in space group C2/m."], "on_the_method": {"known_error": "We have no test on magnets or on bands as narrow as its holes', whose masses depend strongly on the functional and the U, and whose real carriers often hop as small polarons."}}, "run_times": {"this_property": ["r²SCAN+U single point with band energies, 5 runs (20 atoms, 200 k-points, spin-polarised): from 78 s (bands at 320 k-points) to 3.2 min (bands at 253 k-points) on 16 vCPUs, summing to 10 min.", "BoltzTraP2, band interpolation and Boltzmann transport (20 atoms, 10 bands, 625 irreducible k-points): 8 s on 4 vCPUs (Intel Xeon).", "Together these used 2.7 vCPU-hours."]}}